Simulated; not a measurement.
{"material": "amorphous Sb₃₈Te₃₄Se₂₈", "family": "selector and phase-change alloys", "design": {"base": "Te", "second": "Se", "second_percent": 28, "third": "Sb", "third_percent": 38, "fourth": null, "fourth_percent": 0}, "nominal_atomic_percent": {"Sb": 38.0, "Se": 28.0, "Te": 34.0}, "method": "A learned potential (a NEP) cooled 6 melts of about 100 atoms (starting temperature 1200 K) at 0.7 to 2.1 K/ps, under 0.3 GPa, and another, PET-MAD, annealed them. r²SCAN+rVV10 then relaxed each glass's atoms and volume at 0 K. The melts were cooled under a load, which was chosen to bring six trial glasses near their measured densities. So fast a quench leaves more disorder than a real glass has, and the composition may really crystallise or unmix. The cells were relaxed in r²SCAN+rVV10 at one k-point, without spin, first by VASP and then more tightly by our DFT code, which moved a cell's atoms by up to 0.26 Å. The density, the neighbours, the spectrum and HSE06's levels are our DFT code's, of the cells as it left them. The moduli, the formation energy and any dielectric constant are VASP's, of the cells as VASP had left them. A cell counts as relaxed if no force is over 0.15 eV/Å. A learned potential proposes how the ions follow a strain or a field, and directions in which it slides are pinned. That can leave one cell's modulus a fifth too high. The moduli are Voigt's averages, an upper bound. Neighbours are counted within 0.4 Å of the sum of their covalent radii but not across four-membered rings, and their means are over the atoms. The mean bond length averages each kind of bond's median. The formation energy is from the elements' crystals and molecules, whose runs had their own cutoff and k-meshes, with no correction. The electrons' responses are plain r²SCAN's. The spectrum is our DFT code's, of independent electrons on a 2×2×2 mesh, with the empty bands raised by HSE06's shift. Tauc's line is fitted where α is 100,000 to 400,000 per cm. The index is at 1550 nm, from that spectrum alone. The index leaves out the defects' absorption, below the Tauc gap or under 0.25 eV in r²SCAN. From that cut up to the foot of the range of Tauc's fit, or to 0.2 eV above the cut if that is higher, ε₂ is capped by a curve of Tauc's form, (1 − cut/E)², which is scaled to meet the spectrum there, so that ε₂ falls to zero with no step. That shape is a choice. The index's standard error holds the cut and the cap still. A nearly gapless cell's index can be a fifth from the others'. The gap between a cell's HSE06 levels is left out where its gap at Γ in r²SCAN+rVV10 is under 0.25 eV, as such a cell may have a lower state with spin. In plain r²SCAN the mean gap of the cells whose HSE06 gaps are given is 0.71 eV at Γ, but 0.55 eV on the spectrum's mesh, so a gap at Γ can overstate a cell's band gap.", "check_against_measurements": {"summary": "Against measurements on chalcogenide films and glasses, this method's mean error, and its root-mean-square error in a change, were: density 3% low and 4% (32 cases, and 1 with no value); Young's modulus 14% low and 20% (32 cases); index 7% high and 11% (18 cases); dielectric constant κ 4% high and 24% (8 cases, and 2 with no value); Tauc gap 22% low and 29% (27 cases). Over amorphous materials of all sorts, they were 1% high and 2% for 50 bond lengths, and 1% high and 13% for 53 coordination numbers. Between like materials the Tauc gap did no better than predicting no change. There were too few cases to judge dielectric constant κ. No formation energy or thermal conductivity was compared. The check didn't have the cap on the spectrum, or our DFT code's relaxation, spectra and levels, so the errors with those are untested.", "properties": {"density": {"bar": "met", "least_change_taken_as_resolved": "10%"}, "Young's modulus": {"bar": "missed, with an error in a change of 20%, against a bar of 13% and 44% for predicting no change", "least_change_taken_as_resolved": "22%"}, "refractive index": {"bar": "missed, with an error in a change of 11%, against a bar of 3.5% and 22% for predicting no change", "least_change_taken_as_resolved": "13%"}, "mean bond length": {"bar": "missed, with an error in a change of 2.7% among films, against a bar of 2% and 22% for predicting no change", "least_change_taken_as_resolved": "4%"}, "mean coordination number": {"bar": "missed, with an error in a change of 13% (15% among films), against a bar of 10% and 69% for predicting no change", "least_change_taken_as_resolved": "17%"}}, "failed": {"Tauc gap, between like materials": "an error in a change of 29%, against a bar of 9% and 24% for predicting no change"}}, "density_g_per_cm3": {"mean": 5.547, "standard_error": 0.033, "cells": 6}, "youngs_modulus_gpa": null, "refractive_index": {"mean": 3.993, "standard_error": 0.089, "cells": 6}, "tauc_gap_ev": {"mean": 0.954, "standard_error": 0.058, "cells": 6}, "mean_coordination": {"mean": 2.57, "standard_error": 0.03, "cells": 6}, "mean_bond_length_angstrom": {"mean": 2.768, "standard_error": 0.006, "cells": 6}, "formation_energy_ev_per_atom": {"mean": -0.083, "standard_error": 0.002, "cells": 6}, "reuss_lower_bound_on_youngs_modulus_gpa": null, "neighbours": {"Sb": {"Sb": {"number": 0.079, "median_distance_angstrom": 2.983}, "Se": {"number": 1.522, "median_distance_angstrom": 2.636}, "Te": {"number": 1.618, "median_distance_angstrom": 2.882}}, "Se": {"Sb": {"number": 2.065, "median_distance_angstrom": 2.636}, "Te": {"number": 0.048, "median_distance_angstrom": 2.617}}, "Te": {"Sb": {"number": 1.809, "median_distance_angstrom": 2.882}, "Se": {"number": 0.039, "median_distance_angstrom": 2.617}, "Te": {"number": 0.373, "median_distance_angstrom": 2.838}}}, "spectrum": {"note": "Near and below the gap it includes the defect states that so fast a quench leaves. There one cell's transition can dominate, and so coarse a mesh can exaggerate it. Points that those lowest transitions dominate are left out.", "photon_energy_ev": [1.0, 1.5, 2.0, 2.5, 3.0, 3.5, 4.0], "epsilon_2": [2.285, 7.057, 14.347, 18.257, 18.214, 15.793, 13.091]}, "each_cells_hse06_gap_between_levels_at_gamma_ev": [0.902, null, 1.125, 0.963, 0.824, 1.041], "hse06_shift_of_the_spectrum_ev": 0.297, "each_cells_refractive_index": [3.762, 3.891, 3.981, 4.126, 4.339, 3.833], "notes_on_the_results": {"why_null": "Values of youngs_modulus_gpa and reuss_lower_bound_on_youngs_modulus_gpa that aren't known to be sound are left out.", "remarks": ["4 of the 6 melts showed Bragg peaks at first, and ended amorphous only when cooled again, faster.", "Cell 1 gave no response to a field. The electrons didn't reach self-consistency.", "Cell 2 gave no response to a field. As VASP had left it, its gap in r²SCAN is under 0.25 eV, which is too narrow for a finite field.", "Cell 4 gave no response to a field. The electrons didn't reach self-consistency.", "Cell 4 gave no elastic constants. The learned potential, which proposes the ions' moves, kept sliding into other minima.", "HSE06's highest filled and lowest empty levels at Γ may be a defect's.", "HSE06's shift is how much further apart it puts the six levels on each side of the gap, on average, than r²SCAN does.", "Tauc's line is fitted to the cells' mean r²SCAN spectrum of independent electrons, raised by HSE06's shift, where α is 100,000 to 400,000 cm⁻¹.", "The cells that have a spectrum have a mean density of 5.547 g/cm³.", "The index depends on the place and the shape of its cut. With a linear ramp from 0.2 eV below the cut to 0.2 eV above it, in place of the cap, it would be 4.078."]}, "run_times": ["melt and quench on a learned NEP in LAMMPS, and an anneal on PET-MAD-S 1.6, 6 runs (100 atoms): 791 to 1,085 s each on 4 vCPUs (Intel Xeon).", "r²SCAN+rVV10 relaxation in our DFT code, 6 runs (100 atoms): 97 to 335 s each on 8 vCPUs (AMD EPYC, Intel Xeon).", "r²SCAN optical spectrum and HSE06 levels in our DFT code, 6 runs (100 atoms): 137 to 200 s each on 16 vCPUs (AMD EPYC, Intel Xeon)."]}